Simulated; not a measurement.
{"formula": "Na2CdSiO4", "space_group": "I-4", "property": "orbital make-up of the electronic states", "method": {"name": "r²SCAN, with Löwdin's projections of the states", "program": "our DFT code", "known_error": "In our tests on 61 crystals, our DFT code and VASP agreed within 0.05 eV on a centre and 1 point on a share nine times in ten, but another choice of orbitals often changes a share by 10 to 60% of itself, and typically moves a centre by 0.1 eV, or by 0.3 for an early metal's d and 0.7 for a metal's p."}, "notes": ["Our DFT code projects the states on free atoms' orbitals, made orthogonal by Löwdin's method, and our own script averages over energy, so counts and shares are approximate.", "A shell's centre is the mean energy of the middle 80% of its filled states, over all its element's atoms, and its marks are the means around their 10% and 90% points. Its count includes its share of the bonds, so a formally empty shell has one too.", "What a shell has below the lowest energy that is counted, as in the 2s bands of N, O and F, is left out, so its count can be short.", "In our tests against measurement (in arXiv:1505.05245 and arXiv:2007.11150), r²SCAN put the d states of Zn and Cd 1.6 to 3.2 eV too high.", "Energies are from the valence-band top, and states are counted down to −12 eV, or −17 for Cd 4d. A shell may have gaps between its marks, so its centre is a mean and needn't be a level. Weight in a distant band can pull a mark far out, and the centre too.", "The shares of the highest filled and the lowest empty state are means over any states that are degenerate with them. Those within 0.3 eV can differ, since a flatter band nearby can outweigh that state.", "The remaining notes are on the crystal's structure and ground state.", "The gap in r²SCAN is typically 20 to 30% too narrow, by our tests."], "caution": "Some of these results are doubtful; see the notes after them.", "structure": {"cell": {"a": 5.03, "c": 8.642}, "sites": [["Na", "2a", 0, 0, 0], ["Na", "2c", 0, 0.5, 0.25], ["Cd", "2b", 0, 0, 0.5], ["Si", "2d", 0, 0.5, 0.75], ["O", "8g", 0.1853, 0.3012, 0.6446]], "relaxed_in": "r²SCAN", "starting_structure": "a calculated one from the Alexandria database"}, "values": {"filled_shells": {"Cd 4d": {"electrons_per_atom": 9.9, "centre_eV": -6.28, "lower_mark_eV": -6.7, "upper_mark_eV": -4.2}, "Si 3p": {"electrons_per_atom": 0.9, "centre_eV": -3.28, "lower_mark_eV": -5.2, "upper_mark_eV": -1.9}, "O 2p": {"electrons_per_atom": 5.3, "centre_eV": -1.9, "lower_mark_eV": -4.8, "upper_mark_eV": -0.3}}, "shares_within_0.3_eV_of_the_valence_band_top_percent": {"O 2p": 94, "Cd 4d": 4, "the rest": 2}, "shares_within_0.3_eV_of_the_conduction_band_bottom_percent": {"O 2p": 9, "the rest": 91}, "shares_of_the_highest_filled_state_percent": {"O 2p": 95, "Cd 4d": 4, "the rest": 1}, "shares_of_the_lowest_empty_state_percent": {"O 2p": 7, "the rest": 93}}, "ground_state": {"method": "r²SCAN", "program": "our DFT code", "energy_above_hull_meV_per_atom": 23, "magnetic_order": "none"}, "notes_on_the_results": {"notes": ["The rest of the states lies in shells that aren't named, such as most elements' outer s, or in no orbital, as between the atoms. At the conduction-band bottom it is so large that the named shells are a poor description. Most metals' empty p shells aren't projected on, so their neighbours' counts and shares take in part of that weight."]}, "run_times": {"this_property": ["Our DFT code, r²SCAN single point with density of states (8 atoms, 6×6×6 k-mesh, 13×13×13 k-mesh for the density of states): 7 s on 16 vCPUs (AMD EPYC)."]}}